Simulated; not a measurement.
{"material": "amorphous SiO₂/largely crystalline HfO₂ with an oxide layer of 50% Pa and 50% Ta, at 3.6×10¹⁴ cations/cm²", "family": "thinner and thicker dipole layers between amorphous silica and largely crystalline hafnia", "design": {"dopant": "Ta", "codopant": "Pa", "share": 50, "cations": 4}, "added_cations_1e14_per_cm2": {"Pa": 1.81, "Ta": 1.81}, "method": "Learned potentials made this structure. NEP89 quenched the two films, and PET-MAD relaxed them, and then, with every mass set to 25 u, melted the middle of the stack at 5000 K, held it at 3200 K for 4.5 ps, cooled it to 1400 K in 9 ps and then to 100 K, and relaxed it. r²SCAN at 500 eV (PAW, Γ point, dipole correction) then relaxed it for up to 12 steps, towards 0.12 eV/Å. Atoms tagged 0 stayed where the potentials put them, and those tagged 2 moved as one body. The undoped stacks' and crystalline oxides' values were calculated beforehand in the DFT code, with the same PAW files. A threshold shift is the vacuum step of a blank, which is the same stack with a layer of HfO₂, less this stack's. The blank's layer has as many cations as this one. What HSE06 adds to the blank is taken from a blank with eight. No cell was tested for whether bonds still join the silica to the hafnia.", "check_against_measurements": "At this dose the method failed its check. With La, Al and Y, mean shifts from the blank were 0.165 V off, where predicting no shift gives 0.166, though the three came out in the measured order. From the stack with no layer, which wasn't the check's zero, they were 0.05 V off. The measured values were interpolated or scaled from other doses, and the other elements and quantities are unchecked at this one. No measured shift was compared for Pa. Measured with Ta alone, in other stacks: about +0.1 V from a cap of unknown dose (Sato et al., VLSI Symposium 2008).", "limits": "There is no silicon channel, gate metal or fixed charge, and the layer was put at the interface by hand. The potentials have no explicit long-range electrostatics. PET-MAD's energies favour large dipoles more than r²SCAN's do, so it probably exaggerates differences between layers. The slab's free faces can set its gap. The melt's height is fixed by an assumed volume for each oxide, which the added thickness mostly repeats.", "note": "This is one small glass. Its step scatters from glass to glass by 0.6 to 1.2 V, depending on the layer, so only the mean of many is a prediction. A state's shares are as the DFT code divides it among the atoms, and another division would give other shares.", "zero_of_the_shifts": "The blank only adds HfO₂ to HfO₂, which should shift nothing, yet its vacuum step lies 0.21 ± 0.05 V from that of the stack with no layer, for an unknown cause. So the zero of these shifts is unsure by about that much, and those from the blank were mostly more negative than the measured ones.", "threshold_shift_of_all_cells_V": {"mean": -0.216, "standard_error": 0.064, "cells": 125, "mean_from_the_stack_with_no_layer": -0.003}, "r2SCAN": {"vacuum_step_hafnia_less_silica_eV": -1.163, "slab_gap_eV": 2.969, "highest_filled_state_shares": {"O": 0.95, "Si": 0.01, "Hf": 0.03, "Ta": 0.0, "Pa": 0.0}, "lowest_empty_state_shares": {"O": 0.1, "Si": 0.0, "Hf": 0.01, "Ta": 0.0, "Pa": 0.9}, "threshold_shift_V": 0.164, "largest_force_left_eV_per_angstrom": 0.054, "dopants": {"Pa": {"effective_coordination_number": 5.58, "oxygen_bond_angstrom": 2.182, "share_of_its_oxygens_on_Si": 0.0, "share_of_its_oxygens_on_Hf": 0.9}, "Ta": {"effective_coordination_number": 4.89, "oxygen_bond_angstrom": 1.93, "share_of_its_oxygens_on_Si": 0.44, "share_of_its_oxygens_on_Hf": 0.44}}, "Si_O_Si_bridges": 44, "oxygens_on_one_Si": 8, "O_O_bonds": 0}, "structure_from_the_learned_potentials": {"cell_angstrom": [10.5, 10.5, 28.0], "elements": "O O Si O O O O Si Si O O Si O O O Si O O Si Si Si O O Si O O O Si O O Si Si O O O O O Si Si O O O Si Si O O Si O O Si O O O O O O O O O Si O Si Si O O O O Si Si O O Si O Hf O Hf O Hf Hf O O Hf Hf O O O O Hf O O O O O O O Hf O Hf O Hf O Hf O O Hf O O Hf O O O Hf O Hf O O O O O Hf O O O Hf O O O O Hf Hf O Hf Hf Hf O O O Hf O O O O O Hf O Ta O O O O O Ta Pa O O O O Pa", "tags": "01110100010100111001001000001100110001001010111011101010000110101111011111221112112122221122211211111212211122222222111112111212122112122221122211111111111111", "positions_angstrom": [[2.293, 9.936, 7.099], [7.77, 0.454, 9.945], [5.091, 7.432, 11.874], [2.931, 5.188, 10.714], [10.026, 10.475, 7.304], [0.664, 4.874, 11.962], [7.614, 9.796, 5.996], [3.198, 8.731, 6.505], [0.568, 2.601, 8.572], [5.05, 1.82, 12.275], [9.346, 1.275, 5.207], [4.025, 1.376, 11.03], [1.461, 1.271, 8.58], [9.196, 4.045, 5.339], [6.435, 3.749, 13.493], [6.168, 6.131, 9.677], [6.584, 8.089, 12.136], [6.15, 9.936, 8.151], [1.002, 10.329, 7.999], [6.556, 2.258, 12.789], [3.392, 6.002, 7.381], [3.493, 7.612, 7.658], [6.675, 1.343, 14.164], [0.441, 7.893, 5.705], [5.853, 1.203, 6.189], [0.282, 7.858, 7.346], [1.754, 5.787, 7.448], [6.083, 5.442, 6.647], [7.627, 6.536, 10.245], [4.999, 0.309, 10.278], [0.398, 6.431, 8.157], [9.341, 2.633, 6.128], [5.61, 4.677, 10.205], [3.791, 2.75, 10.205], [2.081, 8.043, 5.433], [0.166, 2.857, 7.03], [4.703, 9.292, 6.023], [4.045, 4.309, 9.899], [6.062, 10.117, 6.535], [10.09, 9.16, 5.123], [1.776, 3.84, 14.211], [6.029, 2.026, 8.65], [1.1, 5.195, 13.535], [9.2, 10.286, 5.899], [1.018, 9.602, 9.514], [1.203, 3.812, 9.421], [1.143, 10.306, 11.014], [9.614, 5.577, 7.561], [10.21, 0.641, 11.229], [6.454, 5.381, 13.432], [9.632, 2.35, 9.469], [6.267, 6.156, 8.089], [5.172, 5.979, 12.644], [4.55, 5.86, 6.18], [2.551, 0.691, 11.229], [10.116, 6.56, 5.193], [7.469, 5.895, 5.873], [5.995, 3.833, 6.65], [8.076, 2.392, 7.108], [6.273, 0.546, 9.314], [3.873, 8.264, 12.439], [9.087, 5.544, 5.984], [8.906, 1.436, 10.62], [3.85, 4.76, 8.351], [7.822, 5.844, 12.716], [1.979, 6.568, 13.508], [5.067, 7.187, 10.259], [1.323, 5.038, 10.505], [6.465, 2.39, 7.133], [7.88, 2.136, 11.802], [0.589, 6.312, 9.746], [7.882, 7.144, 11.737], [1.183, 7.441, 17.201], [8.265, 0.664, 18.637], [4.686, 0.609, 20.867], [8.178, 1.871, 22.446], [9.855, 9.878, 19.209], [1.258, 6.007, 18.68], [4.825, 0.351, 15.115], [6.424, 3.022, 22.875], [6.178, 7.029, 17.709], [8.318, 0.814, 15.334], [9.924, 4.457, 21.344], [6.423, 4.776, 19.228], [4.685, 5.859, 20.862], [9.931, 0.58, 22.82], [1.175, 0.614, 20.863], [4.68, 7.118, 22.443], [7.916, 4.451, 16.94], [3.177, 7.188, 18.64], [9.934, 8.272, 22.873], [8.181, 8.587, 21.06], [4.683, 8.586, 21.055], [6.41, 10.302, 19.17], [8.509, 8.024, 14.466], [4.679, 1.871, 22.446], [4.583, 2.345, 15.625], [4.764, 5.952, 18.672], [9.778, 1.921, 18.693], [3.033, 3.333, 17.627], [1.5, 2.21, 16.889], [1.176, 1.872, 22.445], [6.306, 9.494, 15.413], [1.175, 3.338, 21.054], [1.177, 7.122, 22.44], [3.026, 9.841, 19.208], [3.384, 8.069, 15.523], [0.427, 3.651, 15.668], [6.435, 0.581, 22.818], [4.678, 3.333, 21.051], [2.928, 5.829, 22.805], [9.931, 9.709, 21.347], [8.174, 5.864, 20.863], [2.927, 4.452, 21.341], [8.176, 3.337, 21.055], [1.17, 5.862, 20.86], [5.023, 2.542, 18.149], [2.962, 4.669, 19.211], [1.17, 9.971, 17.31], [10.097, 8.607, 17.58], [10.008, 7.205, 19.048], [2.928, 8.269, 22.871], [8.798, 10.101, 16.897], [4.58, 0.691, 18.799], [9.998, 4.721, 19.176], [6.429, 5.829, 22.819], [1.431, 4.716, 17.152], [6.428, 8.271, 22.877], [2.8, 8.744, 17.371], [6.434, 9.704, 21.349], [8.186, 0.614, 20.865], [1.033, 1.01, 18.625], [6.995, 7.668, 15.806], [6.427, 4.456, 21.346], [2.795, 1.929, 19.06], [9.926, 3.023, 22.873], [2.928, 0.58, 22.814], [8.18, 7.119, 22.447], [2.927, 3.021, 22.871], [4.483, 4.807, 17.024], [8.624, 7.327, 16.932], [1.18, 8.589, 21.049], [9.925, 5.83, 22.815], [2.931, 9.705, 21.346], [4.158, 10.372, 16.958], [2.554, 8.422, 13.875], [1.125, 9.243, 12.27], [0.768, 8.686, 14.703], [9.232, 0.042, 13.721], [3.317, 10.245, 14.086], [9.256, 7.955, 11.841], [9.841, 8.84, 13.471], [6.163, 3.457, 16.439], [9.408, 2.384, 15.359], [6.386, 5.913, 14.967], [10.344, 5.277, 14.576], [7.239, 1.62, 17.012], [8.281, 5.819, 18.565]]}, "structure_after_r2SCAN": {"cell_angstrom": [10.5, 10.5, 28.0], "elements": "O O Si O O O O Si Si O O Si O O O Si O O Si Si Si O O Si O O O Si O O Si Si O O O O O Si Si O O O Si Si O O Si O O Si O O O O O O O O O Si O Si Si O O O O Si Si O O Si O Hf O Hf O Hf Hf O O Hf Hf O O O O Hf O O O O O O O Hf O Hf O Hf O Hf O O Hf O O Hf O O O Hf O Hf O O O O O Hf O O O Hf O O O O Hf Hf O Hf Hf Hf O O O Hf O O O O O Hf O Ta O O O O O Ta Pa O O O O Pa", "tags": "01110100010100111001001000001100110001001010111011101010000110101111011111221112112122221122211211111212211122222222111112111212122112122221122211111111111111", "positions_angstrom": [[2.293, 9.936, 7.099], [7.806, 0.448, 9.916], [5.207, 7.473, 11.843], [2.958, 5.19, 10.709], [10.026, 10.475, 7.304], [0.695, 4.887, 11.942], [7.614, 9.796, 5.996], [3.198, 8.731, 6.505], [0.568, 2.601, 8.572], [5.105, 1.852, 12.268], [9.346, 1.275, 5.207], [4.068, 1.39, 11.02], [1.461, 1.271, 8.58], [9.196, 4.045, 5.339], [6.516, 3.788, 13.434], [6.209, 6.125, 9.668], [6.721, 8.097, 12.065], [6.15, 9.936, 8.151], [1.002, 10.329, 7.999], [6.625, 2.31, 12.722], [3.392, 6.002, 7.381], [3.493, 7.612, 7.658], [6.802, 1.428, 14.102], [0.441, 7.893, 5.705], [5.853, 1.203, 6.189], [0.282, 7.858, 7.346], [1.754, 5.787, 7.448], [6.083, 5.442, 6.647], [7.692, 6.518, 10.168], [5.054, 0.314, 10.302], [0.398, 6.431, 8.157], [9.341, 2.633, 6.128], [5.634, 4.681, 10.204], [3.831, 2.754, 10.189], [2.081, 8.043, 5.433], [0.166, 2.857, 7.03], [4.703, 9.292, 6.023], [4.068, 4.316, 9.894], [6.062, 10.117, 6.535], [10.09, 9.16, 5.123], [1.963, 3.851, 14.07], [6.029, 2.026, 8.65], [1.22, 5.211, 13.481], [9.2, 10.286, 5.899], [1.056, 9.584, 9.491], [1.22, 3.804, 9.42], [1.202, 10.324, 10.967], [9.614, 5.577, 7.561], [10.273, 0.66, 11.157], [6.577, 5.418, 13.377], [9.629, 2.372, 9.437], [6.267, 6.156, 8.089], [5.277, 6.037, 12.64], [4.55, 5.86, 6.18], [2.595, 0.715, 11.198], [10.116, 6.56, 5.193], [7.469, 5.895, 5.873], [5.995, 3.833, 6.65], [8.076, 2.392, 7.108], [6.302, 0.548, 9.306], [3.996, 8.329, 12.384], [9.087, 5.544, 5.984], [8.945, 1.433, 10.578], [3.85, 4.76, 8.351], [7.933, 5.818, 12.609], [2.049, 6.616, 13.429], [5.132, 7.203, 10.24], [1.348, 5.039, 10.486], [6.465, 2.39, 7.133], [7.93, 2.171, 11.735], [0.614, 6.315, 9.738], [7.999, 7.127, 11.644], [1.532, 7.416, 17.017], [8.616, 0.662, 18.428], [5.034, 0.641, 20.655], [8.526, 1.903, 22.234], [10.2, 9.877, 18.973], [1.595, 5.976, 18.472], [4.989, 0.403, 14.962], [6.772, 3.054, 22.663], [6.4, 7.111, 17.563], [8.499, 0.751, 15.142], [10.272, 4.489, 21.132], [6.767, 4.836, 19.015], [5.033, 5.891, 20.65], [10.279, 0.613, 22.608], [1.523, 0.647, 20.651], [5.028, 7.151, 22.231], [8.238, 4.433, 16.786], [3.482, 7.186, 18.501], [10.282, 8.304, 22.661], [8.529, 8.619, 20.848], [5.031, 8.618, 20.843], [6.76, 10.313, 18.969], [8.67, 7.919, 14.331], [5.027, 1.903, 22.234], [4.705, 2.364, 15.61], [5.056, 5.941, 18.503], [10.123, 1.921, 18.436], [3.358, 3.295, 17.332], [1.8, 2.154, 16.65], [1.524, 1.904, 22.233], [6.541, 9.558, 15.216], [1.523, 3.371, 20.842], [1.525, 7.154, 22.228], [3.36, 9.874, 19.024], [3.629, 8.06, 15.364], [0.647, 3.55, 15.534], [6.783, 0.613, 22.606], [5.026, 3.365, 20.839], [3.276, 5.861, 22.594], [10.279, 9.741, 21.135], [8.522, 5.897, 20.651], [3.275, 4.484, 21.129], [8.524, 3.37, 20.844], [1.518, 5.894, 20.648], [5.416, 2.576, 18.007], [3.311, 4.669, 18.99], [1.522, 9.957, 17.116], [10.434, 8.599, 17.309], [10.327, 7.21, 18.798], [3.276, 8.301, 22.66], [9.093, 10.091, 16.679], [4.942, 0.719, 18.605], [10.309, 4.742, 18.966], [6.777, 5.862, 22.607], [1.738, 4.65, 16.972], [6.776, 8.303, 22.665], [3.131, 8.738, 17.247], [6.782, 9.737, 21.137], [8.534, 0.646, 20.653], [1.375, 0.994, 18.416], [7.174, 7.717, 15.697], [6.775, 4.488, 21.134], [3.144, 1.931, 18.788], [10.274, 3.055, 22.661], [3.276, 0.612, 22.602], [8.528, 7.151, 22.235], [3.275, 3.053, 22.659], [4.837, 4.8, 16.83], [8.838, 7.383, 16.794], [1.528, 8.621, 20.837], [10.273, 5.863, 22.604], [3.279, 9.737, 21.134], [4.494, 10.337, 16.808], [2.673, 8.461, 13.814], [1.234, 9.252, 12.207], [0.873, 8.719, 14.673], [9.255, -0.078, 13.49], [3.412, 10.297, 14.034], [9.396, 7.896, 11.708], [9.983, 8.765, 13.347], [6.471, 3.453, 16.299], [9.668, 2.264, 15.11], [6.596, 5.932, 14.91], [10.503, 5.232, 14.564], [7.539, 1.633, 16.832], [8.614, 5.861, 18.367]]}, "run_times": ["melt and quench of 2 cells with the learned potential PET-MAD, 64 runs (158 atoms): 1,996 to 6,061 s each on 4 vCPUs (AMD EPYC, Intel Xeon).", "r²SCAN relaxation, 128 runs (158 atoms): 222 to 3,724 s each on 16 vCPUs (AMD EPYC, Intel Xeon).", "HSE06 single point, 4 runs (158 atoms): 370 to 707 s each on 16 vCPUs (AMD EPYC, Intel Xeon)."]}